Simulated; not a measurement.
{"step": "H in the O vacancy → the vacancy + H on a nearby anion, in a cell of charge +1", "site": "a vacancy of O", "place": "0.2 Å into the amorphous Al₂O₃ from interface 1, the upper cation-terminated (001) face of GaSb under Al₂O₃", "stack": "Al₂O₃ on Ga-terminated GaSb(001)", "model": "The clean cell has 256 atoms and is 12.3 × 12.3 Å in the plane. It repeats 16 Å of GaSb and 12 Å of amorphous Al₂O₃, with no vacuum. The cell is a periodic stack of 16 Å of GaSb(001), at its own r²SCAN lattice in the plane, and 12 Å of amorphous Al₂O₃, of about 3.1 g/cm³. The channel's two faces have 34 Ga–O and 3 Ga–H bonds. Three of the crystal's own bonds beside them have opened. The film has just enough oxygen to close every shell. The learned potentials NEP89 and PET-MAD melted the film and cooled it over about 110 ps, with restraints that kept the faces' chosen bonds, the layers and a small dipole, and kept it from crystallising. It was chosen from several such quenches for a clean gap and a weak field in the channel, in r²SCAN. r²SCAN made and undid 12 defects in it, to let it settle, and relaxed its atoms and its period. A real interface has many local structures, and this is only one model.", "method": "Plane-wave PAW DFT in our DFT code, with waves that fade out about a cutoff of 510 eV and end at 561, the one k-point (¼, ¼, ¼) and 0.01 eV of Gaussian smearing. A model of springs sketched routes for this step, with its possible partners and the sides from which they meet. A learned potential followed those, and proposed 4 routes. The meta-GGA r²SCAN took a single point at each one's top, and relaxed the ends of each, with all atoms free in a fixed lattice. It ran a climbing-image nudged elastic band of five inner images on 3 of them, and the one with about the lowest top is given, with a preference for the named bonds and for low ends. That path dipped under an end, so it was run again from the dip. The screened hybrid HSE06 then relaxed that route's ends and band again. The values in the double range-separated hybrid HISS are single points on HSE06's structures. A charge's periodic images are removed by this study's own solution of Komsa and Pasquarello's model for layered dielectrics. A band edge is the bulk's in the same functional, lined up by the potential in its layer. Every functional's start, top and end were solved with a search for lower electronic states. This is one step at one site of one model, and another mechanism can be lower. The energies have no vibrations, tunnelling or temperature.", "known_errors": "Against 10 measured activation energies of H₂'s reaction with dangling bonds and of the H's loss, with zero-point terms, HSE06 was 0.35 eV off on average (16% of their size). That missed our marks, but beat predicting no change between like cases. The others' mean misses were: HISS 0.36 eV (17%), r²SCAN 0.39 eV (18%). At the Si and Ge of a channel, its barriers counted from H₂ in the gas were on average 0.33 eV too low (21%), and its energies to free an H atom 0.48 eV too high (18%). Some of the measured barriers count from H₂ dissolved in the oxide, which could move that first error by 0.1 eV (6%) either way. Those are all in Si, SiGe, SiC or SiO₂, and no other material's, passivant's or step's energy was checked. In 162 cases drawn at random, a wider search from another seed found a top over 0.1 eV lower in r²SCAN for 11, by up to 1.05 eV (65% of its barrier). In 124 cases, VASP's r²SCAN barrier on the same structures differed by 0.01 eV on average (0.9%).", "notes": ["In r²SCAN another route's end, with the products placed otherwise, lies 0.69 eV under this one's, so the barrier from there is that much higher."], "conventions": "The reaction energy is the end's less the start's. Each is this route's own local minimum, with the reactants or the products side by side, and their lowest form can lie well under it. Atoms keep their numbers in the clean stack, but for added ones and the site's own H, which follow those, and z runs across the layers. Each near atom is given in one periodic image, so a bond may cross the cell's edge. An IAO charge is an atom's charge in our DFT code's intrinsic atomic orbitals. This thin cell's gap is wider than the bulk's, so it can hold a carrier on atoms that it would leave in a thick layer.", "bonds_in_HSE06": {"broken": ["Ga88–H257", "O118–Al177", "Al177–H257", "O228–Al231"], "formed": ["O118–H257"]}, "barrier_eV": {"HSE06": 1.84, "HISS": 2.07, "r²SCAN": 1.85}, "reverse_barrier_eV": {"HSE06": 0.74, "HISS": 0.79, "r²SCAN": 0.61}, "reaction_energy_eV": {"HSE06": 1.11, "HISS": 1.28, "r²SCAN": 1.24}, "agreement_of_the_functionals": {"spread_of_the_barrier": "0.23 eV, or 12% of HSE06's barrier", "all_give_the_reaction_energy_one_sign": true}, "paths": {"HSE06": {"distance_along_it_angstrom": [0.0, 0.51, 1.11, 1.63, 2.11, 2.66, 3.2], "uncorrected_energy_eV": [0.0, 0.16, 0.94, 1.83, 1.33, 1.12, 1.08], "lengths_angstrom": {"Ga88–H257": [1.76, 1.71, 1.75, 2.09, 2.46, 2.74, 2.92], "O118–Al177": [1.91, 1.95, 2.15, 2.23, 2.42, 2.64, 2.6], "O118–H257": [2.57, 2.34, 1.92, 1.32, 1.0, 0.98, 0.98], "Al177–H257": [1.88, 1.87, 1.87, 1.93, 2.18, 2.47, 2.71], "O228–Al231": [2.07, 2.09, 2.1, 2.12, 2.15, 2.24, 2.48]}}, "r²SCAN": {"distance_along_it_angstrom": [0.0, 0.59, 1.12, 1.66, 2.21, 2.7, 3.25], "uncorrected_energy_eV": [0.0, 0.23, 0.96, 1.84, 1.38, 1.25, 1.21], "lengths_angstrom": {"Ga88–H257": [1.75, 1.69, 1.75, 2.1, 2.5, 2.74, 2.94], "O118–Al177": [1.91, 1.98, 2.2, 2.28, 2.54, 2.67, 2.56], "O118–H257": [2.58, 2.29, 1.93, 1.31, 1.0, 0.98, 0.99], "Al177–H257": [1.87, 1.85, 1.86, 1.93, 2.21, 2.48, 2.73], "O228–Al231": [2.07, 2.09, 2.09, 2.11, 2.15, 2.25, 2.43]}}}, "hydrogen's_vibrations_in_r²SCAN": {"moving_atoms_with_all_others_held": ["H257"], "harmonic_modes_per_cm": {"start": [755, 785, 1277], "top": ["1251i", 988, 1243], "end": [690, 1119, 3301]}, "zero_point_energy_to_add_eV": {"barrier": {"H": -0.036, "D": -0.026}, "reverse_barrier": {"H": -0.179, "D": -0.126}, "reaction_energy": {"H": 0.142, "D": 0.101}}}, "rates": {"about": "Estimates as (kT/h) exp(−barrier/kT), with any zero-point term above, and with no entropy or tunnelling. They are for atoms that already lie as at that end, so the supply of a reactant isn't in them. A barrier under 0.15 eV has none, nor has a path with no top between its ends, or an end that is held or that lies over a dip. The isotope ratio is from the harmonic partition functions of the modes above. An error of 0.1 eV is a factor of 18 at 125 °C, and of 6 at 400 °C.", "forward at 125 °C": {"log10_per_second": {"HSE06": -9.9, "HISS": -12.8, "r²SCAN": -10.0}, "spread_in_decades": 2.9, "rate_over_that_with_D_for_every_moving_H": 1.5}, "forward at 400 °C": {"log10_per_second": {"HSE06": -0.4, "HISS": -2.1, "r²SCAN": -0.4}, "spread_in_decades": 1.7, "rate_over_that_with_D_for_every_moving_H": 1.5}, "reverse at 125 °C": {"log10_per_second": {"HSE06": 5.8, "HISS": 5.2, "r²SCAN": 7.5}, "spread_in_decades": 2.3, "rate_over_that_with_D_for_every_moving_H": 4.9}, "reverse at 400 °C": {"log10_per_second": {"HSE06": 8.9, "HISS": 8.6, "r²SCAN": 9.9}, "spread_in_decades": 1.3, "rate_over_that_with_D_for_every_moving_H": 2.6}}, "electrons_in_HSE06": {"gap of GaSb, eV": 0.56, "start": {"iao_charges": {"H257": -0.19, "Al177": 1.24, "Ga88": 0.36, "Ga87": 0.44, "O118": -0.9}}, "top": {"iao_charges": {"H257": 0.19, "Al177": 1.17, "Ga88": 0.12, "Ga87": 0.41, "O118": -0.82}}, "end": {"iao_charges": {"H257": 0.41, "Al177": 1.08, "Ga88": 0.06, "Ga87": 0.37, "O118": -0.77}, "localised orbitals over the valence edge of GaSb": [{"eV": 0.68, "spin": "both", "filling": 0.0, "largest_shares": {"Ga87": 0.2, "Sb76": 0.09, "Ga88": 0.06, "Sb77": 0.05}}]}}, "ends_in_HSE06": {"start": [{"atom": "H257", "bonds_angstrom": {"Ga88": 1.759, "Al177": 1.881}, "bond_angles_degrees": [141.0]}, {"atom": "Al177", "bonds_angstrom": {"O237": 1.784, "O187": 1.787, "H257": 1.881, "O91": 1.882, "O118": 1.907}}, {"atom": "Ga88", "bonds_angstrom": {"H257": 1.759, "O100": 1.916, "Sb79": 2.591, "Sb80": 2.717}, "bond_angles_degrees": [96.1, 101.9, 105.8, 106.3, 119.8, 124.5]}, {"atom": "Ga87", "bonds_angstrom": {"O99": 2.005, "O208": 2.023, "Sb77": 2.627, "Sb76": 2.655}, "bond_angles_degrees": [75.2, 92.3, 98.4, 109.5, 123.1, 151.8]}, {"atom": "O118", "bonds_angstrom": {"Al154": 1.761, "Al151": 1.81, "Al177": 1.907}, "bond_angles_degrees": [109.6, 118.6, 128.5]}], "end": [{"atom": "H257", "bonds_angstrom": {"O118": 0.98}}, {"atom": "Al177", "bonds_angstrom": {"O91": 1.779, "O237": 1.786, "O187": 1.795}, "bond_angles_degrees": [99.6, 104.0, 112.5]}, {"atom": "Ga88", "bonds_angstrom": {"O100": 2.02, "Sb79": 2.66, "Sb80": 2.824}, "bond_angles_degrees": [96.1, 98.5, 107.2]}, {"atom": "Ga87", "bonds_angstrom": {"O99": 2.05, "O208": 2.074, "Sb77": 2.659, "Sb76": 2.712}, "bond_angles_degrees": [73.2, 87.6, 95.3, 104.6, 115.2, 156.9]}, {"atom": "O118", "bonds_angstrom": {"H257": 0.98, "Al154": 1.811, "Al151": 1.887}, "bond_angles_degrees": [87.2, 95.6, 128.9]}]}, "near_atoms_in_HSE06_angstrom": {"start": {"H257": [-0.16, 0.21, -1.2], "O118": [-0.7, -0.32, 1.26], "Al177": [-1.56, 0.75, -0.07], "Ga88": [1.26, 0.85, -2.02], "Al151": [0.11, -1.92, 1.07], "O168": [1.73, -1.49, 0.96], "O237": [-1.1, 2.26, 0.76], "Al154": [-0.24, 0.7, 2.63], "O100": [1.8, 2.02, -0.6], "O99": [-0.73, -2.71, -0.27], "O228": [1.07, 1.78, 2.09], "O187": [-3.05, -0.16, 0.34], "Al231": [0.58, 2.92, 0.43], "Ga87": [-1.27, -2.21, -2.14], "O91": [-2.4, 1.74, -1.43], "O124": [-1.49, 1.73, 3.25], "O142": [0.04, -2.92, 2.58], "O191": [-0.15, -0.44, 4.1], "Al182": [-3.9, -1.52, -0.49], "Al214": [-2.17, 3.0, 2.01], "Ga85": [-1.55, 3.36, -2.12], "Al218": [-4.12, 0.37, 1.64], "Ga84": [-3.88, 1.0, -2.41]}, "top, those over 0.1 Å from the start": {"H257": [0.0, 0.0, 0.0], "O118": [-0.51, -0.34, 1.16], "Al177": [-1.67, 0.93, -0.25], "Ga88": [1.0, 0.67, -1.7], "Al151": [0.17, -2.06, 1.07], "O168": [1.79, -1.62, 0.95], "O91": [-2.5, 1.87, -1.52], "Ga85": [-1.52, 3.46, -2.22], "Ga84": [-3.95, 1.04, -2.5]}, "end, those over 0.1 Å from the start": {"H257": [0.43, -0.12, 0.93], "O118": [-0.39, -0.41, 1.38], "Al177": [-1.65, 0.97, -0.43], "Ga88": [0.91, 0.67, -1.84], "Al151": [0.21, -2.18, 1.14], "O168": [1.8, -1.62, 1.0], "Al154": [-0.19, 0.68, 2.81], "O99": [-0.69, -2.78, -0.19], "O228": [1.09, 1.7, 2.25], "O187": [-2.9, -0.07, 0.32], "Al231": [0.52, 3.03, 0.24], "Ga87": [-1.12, -1.97, -2.02], "O91": [-2.56, 1.96, -1.59], "O142": [0.07, -3.02, 2.67], "O191": [-0.16, -0.5, 4.21], "Al182": [-3.82, -1.42, -0.52], "Ga85": [-1.57, 3.52, -2.31], "Ga84": [-3.98, 1.07, -2.56]}}, "other_routes_in_r²SCAN": ["Its top lies 0.10 eV over the given one's.", "Its top lies 0.15 eV over the given one's."], "run_times": ["r²SCAN relaxation in our DFT code (256 atoms): 137 s on 16 vCPUs (AMD EPYC).", "r²SCAN single point with a search for lower states in our DFT code, 4 runs (256 atoms): 99 to 137 s each on 32 vCPUs (AMD EPYC).", "sketches of the reaction's routes from a model of springs: 4 s on 2 vCPUs (AMD EPYC).", "searches for saddles and their ends with a learned potential, and not DFT (256 atoms): 41 s on one shared H100.", "r²SCAN single point in our DFT code, 4 runs (256 atoms): 80 to 140 s each on 16 vCPUs (AMD EPYC, Intel Xeon).", "r²SCAN relaxation of a reaction's end in our DFT code, 10 runs (256 atoms): 142 to 518 s each on 16 vCPUs (AMD EPYC, AMD EPYC 9755, Intel Xeon).", "r²SCAN elastic band in our DFT code, 4 runs (256 atoms): 619 to 1,734 s each on 32 vCPUs (AMD EPYC, Intel Xeon).", "HSE06 relaxation in our DFT code (256 atoms): 346 s on 32 vCPUs (AMD EPYC).", "HSE06 single point with a search for lower states in our DFT code (256 atoms): 52 s on one H200.", "HSE06 relaxation of a reaction's end in our DFT code, 2 runs (256 atoms): 485 to 638 s each on 32 vCPUs (AMD EPYC 9755, Intel Xeon).", "HSE06 elastic band in our DFT code (256 atoms): 131 s on one H100.", "HSE06 single point with a search for lower states in our DFT code, 3 runs (256 atoms): 48 to 49 s each on one H100.", "HISS single point with a search for lower states in our DFT code, 3 runs (256 atoms): 63 to 71 s each on one H100.", "HISS single point with a search for lower states in our DFT code (256 atoms): 76 s on one H200.", "r²SCAN displacements of hydrogen in our DFT code, 3 runs (256 atoms): 535 to 1,565 s each on 16 vCPUs (Intel Xeon)."]}